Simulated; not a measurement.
{"formula": "BaSrCuGe3", "space_group": "Fmmm", "property": "relaxed structure and formation energy", "method": {"name": "r²SCAN", "program": "dft", "known_error": "On alloys and other crystals with few anions or none in our tests, it missed measured formation enthalpies by 0.05 eV per atom and volumes by 1.5% on average. Its competing phases and elements may have used any of our builds. Put on one zero, their energies agreed within 0.13 meV per atom in nine of ten, but about one magnetic run in fifty ended in another state."}, "notes": ["A learned potential took the relaxation's first steps, and DFT finished it. No distortion of lower symmetry was looked for, except any that an order of spins or orbitals brings, so the crystal may be unstable against one.", "The hull is built from a list of measured and predicted phases of these elements, in the same method. Most of those were relaxed by a learned potential and then loosely by DFT, which in a few left the potential's cell as it was.", "In our tests the cohesive energies of 22 transition metals missed by 0.4 eV per atom on average, and a compound carries its elements' errors in proportion.", "The states at the Fermi level are averaged over about 0.1 eV.", "A label such as Ge1 counts that element's sites, in the structure's order.", "The formation energy is relative to bcc Ba, fcc Sr (ferromagnetic in r²SCAN, unlike the real metal; the moments lower that metal by about 8 meV per Sr atom), fcc Cu and diamond Ge."], "values": {"formation_energy_eV_per_atom": -0.593, "energy_above_hull_meV_per_atom": 17, "cohesive_energy_eV_per_atom": 3.82, "band_gap_eV": 0.0, "states_at_fermi_level_per_eV_per_atom": 0.18, "unenhanced_sommerfeld_coefficient_mJ_per_K2_per_mol_of_atoms": 0.41, "density_g_per_cm3": 5.53, "volume_Å3_per_atom": 25.34, "magnetic_order": "none", "dimensions_of_bonding": 3, "is_polar": false, "nearest_neighbours_Å": {"Cu–Ge": 2.39, "Sr–Ge": 3.4, "Ba–Ge": 3.44}, "neighbours": {"Ba": "8 Ge (4 at 3.44 and 4 at 3.46 Å) and 4 Cu at 3.45 Å", "Sr": "10 Ge (2 at 3.40, 4 at 3.43 and 4 at 3.46 Å) and 2 Cu at 3.51 Å", "Cu": "3 Ge (2 at 2.39 and 1 at 2.48 Å), 4 Ba at 3.45 Å and 2 Sr at 3.51 Å", "Ge1": "1 Cu at 2.48 Å, 2 Ge at 2.53 Å, 2 Sr at 3.40 Å and 4 Ba at 3.44 Å", "Ge2": "1 Cu at 2.39 Å, 2 Ge at 2.47 and 2.53 Å, 4 Sr (2 at 3.43 and 2 at 3.46 Å) and 2 Ba at 3.46 Å"}, "lowest_mixture_of_other_formulas": [{"formula": "Ba2CuGe3", "space_group": "Fmmm", "share_of_atoms": 0.5, "formation_energy_eV_per_atom": -0.602, "structure_is_from": "OQMD"}, {"formula": "Sr2CuGe3", "space_group": "Fmmm", "share_of_atoms": 0.5, "formation_energy_eV_per_atom": -0.617, "structure_is_from": "Alexandria"}], "energy_above_that_mixture_meV_per_atom": 17}, "structure": {"cell": {"a": 8.49, "b": 9.649, "c": 14.846}, "sites": [["Ba", "8f", 0.25, 0.25, 0.25], ["Sr", "8h", 0, 0.2409, 0], ["Cu", "8i", 0, 0, 0.334], ["Ge", "8i", 0, 0, 0.1672], ["Ge", "16n", 0.2412, 0, 0.4167]], "relaxed_in": "r²SCAN", "before_relaxation": {"source": "a calculated one from the Open Quantum Materials Database", "space_group": "Fmmm", "cell": {"a": 8.577, "b": 9.592, "c": 14.956}, "sites": [["Ba", "8f", 0.25, 0.25, 0.25], ["Sr", "8h", 0, 0.242, 0], ["Cu", "8i", 0, 0, 0.3347], ["Ge", "8i", 0, 0, 0.1677], ["Ge", "16n", 0.2421, 0, 0.4167]]}}, "notes_on_the_results": {"notes": ["Another structure of this formula, one from OQMD in space group Fmmm too but with its atoms arranged differently, lies 17 meV per atom below the crystal. That structure has a formation energy of −0.609 eV per atom and 25.4 Å³ per atom, and is listed with 12 atoms in its primitive cell. On its own mesh of k-points, that structure's gap is zero in r²SCAN.", "No moments survive from a start with parallel spins.", "It has no gap, as the valence and conduction bands overlap, by at least 0.53 eV."]}, "run_times": {"relaxation_and_ground_state": ["The learned potential PET-MAD, first guess at the structure, which DFT may not use (12 atoms): 13 s on 4 vCPUs (AMD EPYC).", "r²SCAN single point, 3 runs (12 atoms): from 18 s (128 k-points, light settings) to 69 s (128 k-points, spin-polarised, light settings) on 4 vCPUs (Intel Xeon), summing to 2.2 min.", "r²SCAN single point (12 atoms, 288 k-points): 9 s on 16 vCPUs (AMD EPYC).", "r²SCAN relaxation (12 atoms, 147 k-points, 5 steps): 9 s on 16 vCPUs (AMD EPYC).", "r²SCAN single point with band energies, 2 runs (12 atoms, 144 k-points): 15 s (bands at 137 k-points) and 27 s (bands at 418 k-points) on 16 vCPUs (AMD EPYC).", "r²SCAN single point with band energies, 2 runs (12 atoms, 144 k-points): 24 s (bands at 13 k-points) and 24 s (bands at 17 k-points) on 4 vCPUs (Intel Xeon).", "Together these used 29 vCPU-minutes."]}}